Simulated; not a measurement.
{"formula": "Ba2Hf7O16", "space_group": "R-3", "property": "large polarons", "method": {"name": "r²SCAN, by Fröhlich's model and Feynman's solution of it, from the band masses, the Born charges and the vibrations at Γ", "program": "dft", "known_error": "In our tests on six simple semiconductors and halides, the electrons' coupling lay within 20% of the value that follows from measurements in five (listed by Devreese, arXiv:cond-mat/0004497) and was half of it in CuCl (whose measured phonon we took from memory), and holes, edges of d or f bands and compounds of Pb, Bi or Po weren't tested."}, "notes": ["Spin–orbit coupling is left out. Where an edge is made of the levels of Hf, other than s levels, it can change that carrier's mass severalfold, and the other values change with the mass.", "Masses are in electron masses, at the polar phonons' energy from each band edge, and α is the Fröhlich coupling. The model leaves out short-range forces, which can trap a carrier whatever its α.", "Here k is in the reciprocal vectors of the cell that is given.", "The remaining notes are on the crystal's structure and ground state.", "The gap in r²SCAN is typically 20 to 30% too narrow, by our tests."], "values": {"electron_frohlich_coupling": 3.69, "electron_polaron_binding_meV": 291, "electron_polaron_mass_m_e": null, "hole_frohlich_coupling": 4.64, "hole_polaron_binding_meV": 370, "hole_polaron_mass_m_e": null, "mean_longitudinal_polar_phonon_meV": 74}, "structure": {"cell": {"a": 6.437, "c": 27.028}, "sites": [["Ba", "6c", 0, 0, 0.3339], ["Hf", "3a", 0, 0, 0], ["Hf", "18f", 0.0028, 0.3672, 0.8835], ["O", "6c", 0, 0, 0.2337], ["O", "6c", 0, 0, 0.4328], ["O", "18f", 0.0053, 0.2677, 0.9549], ["O", "18f", 0.0126, 0.285, 0.1373]], "relaxed_in": "r²SCAN", "starting_structure": "a calculated one from the Materials Project"}, "ground_state": {"method": "r²SCAN", "program": "dft", "energy_above_hull_meV_per_atom": 46, "magnetic_order": "none"}, "notes_on_the_results": {"notes": ["ε∞ is 4.36 and ε₀ is 19.6, and 1/ε∞ − 1/ε₀, as a mean over directions, is 0.178. The longitudinal polar modes that screen most lie between 63 and 88 meV.", "Electrons, at a point near k = (0.67, −0.34, 0.51): the conductivity mass is 1.6, and α uses ⟨√m⟩² = 2.3. Summed over the polar modes, α is 3.69, and with a mean phonon of 75 meV the length √(ħ/2mω) is 4.7 Å. The polaron is bound by 291 meV, and its mass is 6.6. With the band's anisotropy, the coupling adds to the polaron's mass, to first order, as α = 5.33 would in a round band. By direction and band, the masses run from about 0.97 to 270 or more, so one mass stands for them only roughly. So heavy a carrier, with so short a length, may really be a small polaron, which this model doesn't describe. The band is no ellipsoid, and by a rough estimate its warping could change the polaron's mass by over a fifth. So the polaron's mass counts as no value.", "Holes, at the zone-boundary point k = (0, 0, 1.5): the conductivity mass is 3.9, and α uses ⟨√m⟩² = 3.7. Summed over the polar modes, α is 4.64, and with a mean phonon of 75 meV the length √(ħ/2mω) is 3.7 Å. The polaron is bound by 370 meV, and its mass is 17. With the band's anisotropy, the coupling adds to the polaron's mass, to first order, as α = 5.60 would in a round band. By direction and band, the masses run from about 2.2 to 16 or more, so one mass stands for them only roughly. The polaron's mass counts as no value, since at so strong a coupling it rises steeply with any error in α, and the carrier may trap itself. Many carriers would lie further from the edge than the band was followed, so the conductivity mass and the polaron's mass are rough. Another valley at a point near k = (0.37, −0.25, 0.69), 0.08 eV further from the gap, is left out.", "Each band within 0.12 eV of an edge is calculated out to 0.4 Å⁻¹ from it, and interpolated smoothly between the calculated directions. The conductivity mass is from the carriers' mean squared speed in those bands, by Boltzmann's weights. Their kT is set to two fifths of the phonons' energy, so that a parabolic band's current would be carried at that energy.", "For the coupling and the range of masses, a band is taken as a parabola in each direction, which understates α and the polaron's mass where it flattens further out. Where it doesn't reach the phonons' energy, the parabola is fitted where it comes nearest to that, and is rough. In the coupling, a split-off band counts by its Boltzmann factor at 300 K, or is left out if it's over 0.04 eV away and flat in some direction. A polaron's mass is the conductivity mass times the factor that Feynman's whole solution gives for the ellipsoid that best fits its band."]}, "run_times": {"this_property": ["r²SCAN DFPT Γ-point phonons, permittivity and Born charges with their ground state (25 atoms, 32 k-points, further k-points of its own for the field's response): 2.9 min on 4 vCPUs (AMD EPYC).", "r²SCAN single point with band energies, 6 runs (25 atoms, 32 k-points): from 11 s (bands at 23 k-points) to 56 s (bands at 393 k-points) on 16 vCPUs, summing to 2.5 min.", "r²SCAN single point with band energies (25 atoms, 32 k-points, bands at 1 k-point): 16 s on 4 vCPUs (AMD EPYC).", "Together these used 52 vCPU-minutes."]}}